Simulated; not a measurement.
{"formula": "SrInTaO5", "space_group": "C2/c", "property": "Seebeck coefficient against doping and temperature", "of": {"carriers": "holes"}, "method": {"name": "Boltzmann equation at a constant relaxation time, on HSE06's bands with spin–orbit coupling, as our own script fitted them to its levels and r²SCAN's", "program": "The DFT code and BoltzTraP2 26.3.1", "known_error": "In our only tests with gaps over 1 eV in r²SCAN, on three oxides and TiCoSb, whose gaps reach 2.2 eV, it fell short of all 14 measured coefficients, typically by a third."}, "notes": ["BoltzTraP2 interpolated the bands from 263 k-points that symmetry leaves distinct, and misses further points near the edges by about 1 meV.", "Each mass is that of one parabolic band with as many holes and the same conductivity or Seebeck coefficient.", "The values without an axis are for grains of all orientations side by side. In so low a symmetry the axes are the conductivity's principal ones, which are found anew at each doping and temperature.", "While one sign of carrier conducts, the coefficient depends on how the relaxation time changes with energy, and not on its length. The second set of values has scattering in proportion to the density of states, which in doped crystals missed measurements by more, nearly always falling short, and sometimes had the wrong sign.", "Doping only moves the Fermi level in the static crystal's bands, which is crude at 10²¹ per cm³. Phonon drag and polarons are left out, and whether the crystal can be so doped or so heated isn't calculated.", "The remaining notes are on the crystal's structure and ground state.", "In a wide-gap oxide of Ti, V, Nb, Ta, Mo or W, the gap in r²SCAN is typically 0 to 15% below the measured edge of absorption, by our tests."], "caution": "Some of these results are doubtful; see the notes after them.", "structure": {"cell": {"a": 7.091, "b": 9.601, "c": 7.678, "beta": 113.99}, "sites": [["Sr", "4e", 0, 0.3234, 0.25], ["In", "4e", 0, 0.6885, 0.25], ["Ta", "4a", 0, 0, 0], ["O", "4e", 0, 0.0516, 0.25], ["O", "8f", 0.0956, 0.196, 0.5801], ["O", "8f", 0.2068, 0.4515, 0.9198]], "relaxed_in": "r²SCAN", "starting_structure": "a guess, made by putting other elements into a known structure and scaling its cell"}, "values": {"net_doping_per_cm3": [1e+18, 1e+19, 1e+20, 1e+21], "seebeck_coefficient_microvolt_per_K": {"300 K": [688, 490, 294, 114], "600 K": [758, 560, 362, 167], "900 K": [792, 593, 395, 198]}, "seebeck_coefficient_with_scattering_by_density_of_states_microvolt_per_K": {"300 K": [642, 445, 252, 81], "600 K": [723, 525, 328, 139], "900 K": [768, 569, 372, 179]}, "seebeck_coefficient_by_axis_microvolt_per_K": {"best conducting": {"300 K": [690, 492, 295, 113], "600 K": [759, 560, 362, 168], "900 K": [793, 595, 396, 200]}, "second": {"300 K": [687, 489, 294, 126], "600 K": [769, 571, 373, 179], "900 K": [800, 602, 404, 204]}, "third": {"300 K": [684, 485, 288, 93], "600 K": [728, 530, 331, 127], "900 K": [758, 560, 361, 161]}}, "conductivity_over_relaxation_time_1e18_per_ohm_m_s": {"300 K": [0.01, 0.1, 1.0, 9.3], "600 K": [0.0085, 0.085, 0.84, 7.8], "900 K": [0.0071, 0.071, 0.7, 6.5]}, "conductivity_over_relaxation_time_by_axis_1e18_per_ohm_m_s": {"best conducting": {"300 K": [0.019, 0.19, 1.9, 18], "600 K": [0.016, 0.16, 1.6, 15], "900 K": [0.014, 0.14, 1.3, 13]}, "second": {"300 K": [0.0073, 0.073, 0.72, 6.7], "600 K": [0.0065, 0.065, 0.64, 6.1], "900 K": [0.0057, 0.057, 0.56, 5.3]}, "third": {"300 K": [0.0039, 0.039, 0.39, 3.5], "600 K": [0.0029, 0.029, 0.28, 2.4], "900 K": [0.002, 0.02, 0.2, 1.7]}}, "fermi_level_below_the_valence_band_top_eV": {"300 K": [-0.15, -0.09, -0.02, 0.06], "600 K": [-0.34, -0.23, -0.1, 0.03], "900 K": [-0.56, -0.38, -0.2, -0.01]}, "conductivity_mass_in_electron_masses": {"300 K": [2.8, 2.8, 2.8, 3.0], "600 K": [3.3, 3.3, 3.3, 3.6], "900 K": [4.0, 4.0, 4.0, 4.3]}, "seebeck_mass_in_electron_masses": {"300 K": [4.5, 4.5, 4.5, 4.2], "600 K": [3.9, 3.9, 3.9, 3.6], "900 K": [3.4, 3.4, 3.3, 3.1]}, "highest_power_factor_over_relaxation_time_1e10_W_per_m_K2_s": {"300 K": 13, "600 K": 22, "900 K": 26}, "doping_at_that_power_factor_per_cm3": {"300 K": 5e+20, "600 K": 9e+20, "900 K": 1e+21}, "seebeck_coefficient_at_that_power_factor_microvolt_per_K": {"300 K": 158, "600 K": 179, "900 K": 198}, "gap_of_these_bands_eV": 4.36}, "ground_state": {"method": "r²SCAN", "program": "dft", "energy_above_hull_meV_per_atom": 105, "magnetic_order": "none"}, "notes_on_the_results": {"notes": ["The bands are r²SCAN's, corrected by a fit to HSE06's own levels at 38 k-points. Near the edges the fit misses a point that is left out of it by about 2 meV, on average.", "The bands have a gap of 4.36 eV, against a gap of 3.31 eV in r²SCAN with spin–orbit coupling.", "Within 0.3 eV of their top, the valence bands have maxima at a point near k = (0.28, 0, −0.17) (2 valleys) and at a point near k = (0.53, 0, −0.5) (2 valleys, 0.19 eV lower). Here k is in the reciprocal axes of the conventional cell. Valleys with a barrier of under 15 meV between them count as one.", "The highest power factor is sought among the dopings of 10¹⁷ to 10²¹ per cm³ that give the coefficient the carriers' own sign, and leave the Fermi level within 0.5 eV of the gap. At 900 K it is still rising at one of those limits."]}, "run_times": {"this_property": ["r²SCAN+SOC single point with band energies, 6 runs (16 atoms, 45 k-points): from 15 s (bands at 8 k-points) to 52 s (bands at 53 k-points) on 16 vCPUs (Intel Xeon), summing to 3.5 min.", "Gaussian-process model of a hybrid's correction to the bands, 3 runs: 1 to 2 s each on 4 vCPUs (AMD EPYC), summing to 4 s.", "HSE06+SOC single point with band energies, 2 runs (16 atoms, 18 k-points, light settings): 67 s (bands at 12 k-points) and 4.4 min (bands at 18 k-points) on 16 vCPUs (Intel Xeon).", "BoltzTraP2, band interpolation and Boltzmann transport (16 atoms, 14 bands, 263 irreducible k-points): 5 s on 4 vCPUs (AMD EPYC).", "BoltzTraP2, band interpolation and search for valleys (16 atoms, 14 bands, 263 irreducible k-points): 2 s on 4 vCPUs (AMD EPYC).", "Together these used 2.4 vCPU-hours."]}}